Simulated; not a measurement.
{"material": "amorphous Si₆₂B₃₁Al₇ oxynitride with 62% N", "nominal_atomic_percent": {"Al": 2.94, "B": 13.02, "N": 35.97, "O": 22.04, "Si": 26.03}, "how_its_cells_were_made": "The learned potential PET-MAD-S 1.6 cooled 6 melts of about 100 atoms (starting temperature 3900 to 4300 K) at 110 to 120 K/ps, with its pressure corrected to DFT's, to 45% of their starting temperature, and then to 300 K in a few ps. VASP, in r²SCAN+rVV10 without spin, then relaxed each glass's atoms and volume at 0 K. Springs kept the hot anions from pairing. So fast a quench leaves more disorder than a real glass has, and the composition may really crystallise or unmix.", "caution": "Some of these results are doubtful; see the notes after them.", "cell": "Number 5 of 6. One cell's values scatter about the glass's.", "atoms_in_the_cell": {"Al": 3, "B": 13, "N": 36, "O": 22, "Si": 26}, "structure": {"method": "A learned potential's quench, last relaxed in r²SCAN+rVV10 by our DFT code.", "cubic_cell_side_angstrom": 10.52, "positions_angstrom": {"Al": [[6.51, 9.15, 4.21], [9.85, 0.78, 7.61], [8.36, 5.66, 2.82]], "B": [[5.84, 3.31, 10.12], [8.74, 3.4, 3.92], [6.02, 0.88, 5.99], [2.86, 0.69, 4.28], [0.44, 3.51, 6.29], [10.16, 8.47, 0.4], [1.18, 0.32, 9.17], [3.81, 5.47, 7.23], [1.62, 1.33, 6.5], [1.84, 6.62, 3.58], [6.03, 5.89, 10.34], [4.56, 5.06, 8.82], [1.96, 5.59, 5.62]], "N": [[2.78, 6.16, 0.46], [8.37, 1.87, 7.76], [10.31, 0.53, 9.39], [1.36, 6.7, 4.94], [2.4, 7.68, 2.87], [3.4, 3.45, 1.65], [4.34, 4.2, 7.68], [8.1, 3.17, 5.16], [2.09, 1.59, 3.46], [7.81, 3.82, 2.9], [1.32, 4.3, 5.48], [5.36, 4.73, 9.94], [6.72, 6.96, 10.43], [6.37, 0.03, 7.35], [2.68, 0.78, 5.7], [1.08, 2.13, 0.94], [9.0, 3.45, 0.48], [1.49, 0.51, 7.71], [3.77, 9.06, 7.12], [8.91, 5.81, 9.11], [4.72, 5.35, 2.44], [0.43, 2.04, 5.95], [6.0, 2.47, 8.99], [9.78, 9.61, 1.24], [10.1, 0.22, 4.0], [10.21, 3.04, 3.39], [6.14, 3.01, 0.98], [8.81, 1.34, 1.65], [0.89, 7.75, 0.3], [3.63, 8.92, 1.21], [9.98, 4.06, 7.18], [1.76, 5.31, 2.93], [9.67, 5.51, 4.08], [9.16, 9.88, 6.62], [5.78, 2.32, 6.1], [4.86, 10.33, 9.58]], "O": [[7.09, 6.72, 3.26], [7.71, 0.34, 9.9], [1.15, 9.22, 5.83], [5.41, 2.8, 3.54], [5.03, 7.96, 3.67], [0.48, 4.93, 0.07], [9.74, 6.7, 6.64], [6.01, 0.2, 4.87], [2.11, 10.32, 10.0], [5.86, 5.04, 4.81], [1.05, 6.08, 8.44], [9.21, 8.28, 9.94], [7.11, 4.24, 7.32], [7.68, 9.69, 3.05], [7.05, 8.37, 5.64], [3.62, 0.99, 1.23], [3.2, 5.84, 6.11], [9.68, 8.2, 4.49], [3.58, 10.13, 3.79], [4.0, 6.26, 8.38], [8.98, 6.04, 1.28], [7.47, 8.15, 8.14]], "Si": [[10.05, 5.67, 7.85], [0.55, 4.55, 3.89], [9.08, 10.33, 2.64], [0.51, 1.65, 4.17], [5.63, 6.2, 3.6], [7.74, 2.85, 1.49], [2.48, 2.01, 1.78], [1.31, 6.21, 10.07], [3.69, 8.78, 2.95], [5.01, 3.59, 2.19], [8.02, 7.31, 9.42], [10.16, 2.57, 1.44], [9.19, 0.27, 0.1], [8.41, 3.3, 6.9], [7.09, 1.16, 8.64], [6.35, 3.41, 4.75], [4.85, 9.82, 8.06], [3.62, 10.29, 0.16], [7.63, 9.17, 6.89], [5.75, 3.3, 7.48], [2.43, 9.87, 6.66], [9.38, 5.06, 0.08], [2.41, 7.73, 1.13], [10.15, 9.54, 5.29], [10.16, 6.79, 5.07], [3.07, 5.1, 1.8]]}}, "density": {"method": "The volume that VASP's r²SCAN+rVV10 gave after the learned potential's quench.", "known_error": "It was 4% from the measured density (root mean square) in 45 oxide glasses and dense films.", "g_per_cm3": 2.58}, "thermal_conductivity": {"method": "Calculated by the harmonic theory of Allen and Feldman, in r²SCAN+rVV10 without spin, by our plane-wave PAW DFT code. That relaxed the cell's atoms again at its volume, to 0.003 eV/Å, and found its force constants by perturbation theory, at 500 eV and Γ. They were interpolated to 4×4×4 wavevectors, with the long-ranged forces of the Born charges. A mode's diffusivity sums its couplings to the others by the heat flux, and we gave that sum's delta function a Gaussian's standard deviation of 1.9 meV, which is four spacings of the lower half of the modes. The modes have Bose–Einstein statistics, and the structure is frozen at every temperature. Anharmonicity, the long free paths of sound waves, any electrons' heat and a film's interfaces are left out.", "known_error": "It usually reads low, and it failed its check on films. For about 55 bulk oxide glasses at room temperature, it gave a median 0.8 of the measured value, and 0.65 to 1.1 for eight in ten. About a quarter of those were measured as diffusivities, which we multiplied by our own heat capacities. For 19 oxide and nitride films the median was 0.8 too, but that range was 0.5 to 1.6, and it predicted the changes between one laboratory's films no better than assuming none. In–Zn and In–Ga–Zn oxides read 0.45 to 0.75, and no oxide of Hf or Zr could be checked. Other temperatures are nearly unchecked, and the cold values can be much lower still, as Si₃N₄'s was at 100 K.", "at_300_k_w_per_m_k": 0.991, "along_x_y_and_z_at_300_k_w_per_m_k": [0.968, 0.898, 1.11], "by_temperature_w_per_m_k": {"100 K": 0.379, "150 K": 0.595, "200 K": 0.762, "250 K": 0.891, "300 K": 0.991, "400 K": 1.13, "500 K": 1.22, "600 K": 1.28}}, "dielectric_response": {"method": "Perturbation theory in r²SCAN+rVV10 by our DFT code, on a shifted 2×2×2 mesh, with the ions' part from the harmonic modes at Γ. One soft mode can dominate that part in a cell.", "known_error": "These weren't themselves checked against measurements. In 356 oxide cells both constants were a median 2% above those of a method in VASP, whose static constant erred by about 25% against measured oxides. That one was 1.6 to 1.8 times too high for five of nine films with much La or Zr, and only 0.4 to 0.6 of the four highest measured constants, those of Nb₂O₅, SrTa₂O₆, LaLuO₃ and a bismuth borate.", "electronic_dielectric_constant": 3.21, "static_dielectric_constant": 6.43, "mean_born_charges_e": {"Al": 2.8, "B": 2.04, "N": -2.13, "O": -1.84, "Si": 3.17}}, "notes_on_the_results": {"caution": ["In this cell, as last relaxed in r²SCAN+rVV10 by our DFT code, boron has only two neighbours within 2 Å at 1 of 13 sites. The learned potential's fast quench often leaves such atoms, which a real glass needn't have. In r²SCAN+rVV10, cells with them typically have a harmonic mode at 1,800 to 2,100 cm⁻¹, which cells without them lack."]}, "run_times": ["r²SCAN+rVV10 relaxation, perturbation theory with a field and Allen–Feldman sums in our DFT code (100 atoms): 338 s on 16 vCPUs (AMD EPYC)."]}